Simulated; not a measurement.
{"formula": "Pr2NiO4", "space_group": "I4/mmm", "property": "magnetic ordering temperature, exchange couplings and magnons", "method": {"name": "r²SCAN linear response, with a classical Monte Carlo", "program": "Our DFT code and UppASD 6.0.2", "known_error": "On insulators it came within a fifth of the measured ordering temperature for 10 of 16 in our first test, but within a quarter for only 3 of 11 in a second, where it gave 0.5 to 5 times the measured one."}, "notes": ["The spins are turned slightly, with all the electrons free to relax, and the energy is mapped on E = −Σ J e·e over pairs of unit vectors, so a positive J favours parallel spins.", "The magnons are from linear spin-wave theory without anisotropy.", "The response is on a k-mesh of 162 points, with 152 empty bands and a smearing of 0.05 eV.", "The response leaves out the U with which the crystal was relaxed.", "The Curie–Weiss temperature is much rougher than an ordering temperature, and can have the wrong sign where couplings compete.", "A coupling's neighbours are the number of such pairs that an atom of its first site has, on average.", "With the same couplings, quantum spins S would have mean-field and Curie–Weiss temperatures (S + 1)/S times as large as these classical ones.", "For Cr, Mn, Fe and Ni, r²SCAN's couplings are about 1.1 to 1.7 times too strong (judging by Alaei et al., arXiv:2504.15764). Classical spins order too low, which partly hides that in the temperature.", "The remaining notes are on the crystal's structure and ground state.", "A real form can lie above another if it is made at high pressure or temperature. DFT can also misrank two forms, as r²SCAN puts rutile above anatase, and hcp Co above bcc.", "Pr is calculated as trivalent, with its 4f electrons held in the core, so their moment and levels are left out. Its PAW file is pslibrary's, regenerated with an added f projector that was set by agreement with VASP.", "Pr's filled 4f level can really lie above the anions' bands, and narrow the gap greatly.", "In our tests on oxides of divalent Mn or Ni, the gap in r²SCAN with a U was mostly too narrow, by up to 1.8 eV.", "r²SCAN+U can choose the wrong magnetic order, or give one to a crystal that really has none."], "caution": "Some of these results are doubtful; see the notes after them.", "values": {"neel_temperature_without_4f_moments_K": 270, "mean_field_temperature_without_4f_moments_K": 607, "curie_weiss_temperature_without_4f_moments_K": -547, "model_keeps_the_order": true, "magnon_bandwidth_meV": 181, "fastest_magnon_speed_km_per_s": 75, "slowest_magnon_speed_km_per_s": 1.5, "mean_spins_with_what_they_induce_μB": {"Ni": 1.8}, "chief_couplings": [{"pair": "Ni–Ni", "distance_Å": 3.85, "neighbours": 4, "spins": "opposed", "J_meV": -37.2}, {"pair": "Ni–Ni", "distance_Å": 5.44, "neighbours": 4, "spins": "parallel", "J_meV": 0.34}, {"pair": "Ni–Ni", "distance_Å": 6.79, "neighbours": 8, "spins": "half opposed", "J_meV": 0.03}, {"pair": "Ni–Ni", "distance_Å": 7.7, "neighbours": 4, "spins": "parallel", "J_meV": 1.6}]}, "structure": {"cell": {"a": 3.849, "c": 12.441}, "sites": [["Pr", "4e", 0, 0, 0.3645], ["Ni", "2a", 0, 0, 0], ["O", "4c", 0, 0.5, 0], ["O", "4e", 0, 0, 0.1767]], "relaxed_in": "r²SCAN+U (U = 2.4 eV on Ni)", "starting_structure": "a calculated one from the Materials Project"}, "ground_state": {"method": "r²SCAN+U", "program": "our DFT code", "energy_above_hull_meV_per_atom": 21, "magnetic_order_without_4f_moments": "antiferromagnetic"}, "notes_on_the_results": {"notes": ["In this calculation it is an insulator. The 4f spins of Pr are left out, since those electrons are held in the core. So these results are for the other spins alone. In the real crystal the 4f spins couple to those, which can change the order, its temperature and its magnons, most where the other spins' own couplings are weak.", "All of one atom's couplings add up to: Ni +157 meV. In such a sum each counts as positive where it favours this order. The model fades them out between 7 and 14 Å, and each sum is of the faded ones, though the chief couplings are given whole. In the model, parallel spins lie 149 meV per spin above this order, with the structure held.", "In the model this order is stable against every small turn, so no spiral, canting or other order lies lower.", "In one direction its order has next to no stiffness, since its layers or chains are hardly coupled or since couplings cancel, and a lone layer or chain of such spins never quite orders. So the Monte Carlo's figure is only an estimate: the temperature at which the order spreads across the finite sample that was simulated, or across one of its layers. Whether and where the real crystal orders would depend on its anisotropy and on quantum fluctuations, which are left out.", "The remaining notes are on the crystal's structure and ground state.", "Another structure of this formula, a measured one (COD 1006010) in space group Cmce, lies 8 meV per atom below the crystal."]}, "run_times": {"this_property": ["Our DFT code, r²SCAN single point (14 atoms, 96 k-points, spin-polarised, light settings): 9 s on 4 vCPUs (AMD EPYC).", "Our DFT code, r²SCAN single point with exchange couplings (14 atoms, 162 k-points, spin-polarised): 2.4 min on 16 vCPUs (AMD EPYC).", "UppASD, classical Heisenberg Monte Carlo temperature scan with the model's ground state and spin waves (2 spins and 126 couplings per cell, supercells of some thousands of spins): 23 s on 16 vCPUs (Intel Xeon).", "Together these used 45 vCPU-minutes."]}}